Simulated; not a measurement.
{"formula": "HfZr2N4", "space_group": "Cmcm", "property": "effective masses", "method": {"name": "r²SCAN without spin–orbit coupling or phonons, as the bare bands' conductivity masses, averaged over each edge's carriers at 300 K", "program": "The DFT code and BoltzTraP2 26.3.1"}, "notes": ["A carrier's mass is the harmonic mean over directions.", "The distance to the next band is the least at one k-point, among the states within 0.1 eV of the edge.", "Coordinates of k are in the reciprocal axes of the conventional cell."], "caution": "Some of these results are doubtful; see the notes after them.", "structure": {"cell": {"a": 3.112, "b": 10.432, "c": 10.482}, "sites": [["Hf", "4c", 0, 0.1163, 0.25], ["Zr", "8f", 0, 0.3686, 0.0742], ["N", "4a", 0, 0, 0], ["N", "4c", 0, 0.4769, 0.25], ["N", "8f", 0, 0.271, 0.6224]], "relaxed_in": "r²SCAN", "starting_structure": "a calculated one from the Alexandria database"}, "values": {"electron_mass_mₑ": 0.43, "electron_masses_by_direction_mₑ": {"along a": 0.34, "along b": 0.44, "along c": 0.57}, "electron_density_of_states_mass_mₑ": 0.64, "effective_density_of_conduction_states_at_300_K_per_cm3": 1.3e+19, "conduction_bottom_at": "near k = (0, 0.67, 0)", "distance_to_the_next_conduction_band_eV": 0.57, "hole_mass_mₑ": 0.85, "hole_masses_by_direction_mₑ": {"along c": 0.37, "along b": 2.1, "along a": 2.7}, "hole_density_of_states_mass_mₑ": 1.1, "effective_density_of_valence_states_at_300_K_per_cm3": 2.8e+19, "valence_top_at": "Γ", "distance_to_the_next_valence_band_eV": 0.28}, "ground_state": {"method": "r²SCAN", "program": "dft", "energy_above_hull_meV_per_atom": 59, "magnetic_order": "none"}, "notes_on_the_results": {"notes": ["The gap of these bands, 0.26 eV, is well under HSE06's with spin–orbit coupling, 0.72, so their edges may be other states than the real ones, or have other shapes.", "The remaining notes are on the crystal's structure and ground state.", "In r²SCAN, a gap as narrow as this crystal's is often half the real one, or less."], "on_the_method": {"known_error": "These bands' gap is far from HSE06's, which our tests don't cover, and a light band's mass can then be off by a factor of two or more."}}, "run_times": {"this_property": ["r²SCAN single point with band energies, 6 runs (14 atoms, 180 k-points): from 6 s (bands at 68 k-points) to 11 s (bands at 320 k-points) on 16 vCPUs (AMD EPYC), summing to 50 s.", "r²SCAN single point with band energies (14 atoms, 180 k-points, bands at 1 k-point): 7 s on 4 vCPUs (AMD EPYC).", "BoltzTraP2, band interpolation and Boltzmann transport (14 atoms, 5 bands, 752 irreducible k-points): 41 s on 4 vCPUs (AMD EPYC).", "Together these used 17 vCPU-minutes."]}}